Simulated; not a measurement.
{"formula": "LaCoRh2Ga4", "space_group": "R-3m", "property": "electric field gradients and quadrupole couplings", "method": {"name": "r²SCAN", "program": "dft", "known_error": "In our tests on 74 crystals, none a known magnet or with a U, 83 quadrupole couplings lay typically 10% from the measured ones, but small ones can be far off, and in four salts with nearly degenerate d orbitals Fe's Mössbauer splittings were mostly 1.6 to 3 times too large."}, "notes": ["The gradients are for atoms at rest. Vzz is the tensor's principal value of largest size. A coupling is the size of eQVzz/h, for the isotope's tabulated quadrupole moment Q (Stone, IAEA, INDC(NDS)-0833, 2021). A site's number counts its element's sites in the structure's order.", "The gradients are those of the magnetic state, whose order, uneven filling of the orbitals or slight distortion can give a site a gradient or an asymmetry that the structure's symmetry forbids. Where it makes a site's atoms differ, the largest is given. An NQR line leaves out the hyperfine field of that order, which would split it.", "The remaining notes are on the crystal's structure and ground state.", "r²SCAN puts the magnetic metals Cr, Fe and Co too low in energy beside many of their compounds, so one that has been made can seem unstable, most of all where that element is among its competing phases.", "r²SCAN can give a metal moments that are too large, or that the real one lacks, and can choose the wrong order."], "caution": "Some of these results are doubtful; see the notes after them.", "structure": {"cell": {"a": 4.185, "c": 26.745}, "sites": [["La", "3a", 0, 0, 0], ["Co", "3b", 0, 0, 0.5], ["Rh", "6c", 0, 0, 0.2294], ["Ga", "6c", 0, 0, 0.1342], ["Ga", "6c", 0, 0, 0.4075]], "relaxed_in": "r²SCAN", "starting_structure": "a calculated one from the Alexandria database"}, "values": {"sites": {"La": {"Vzz_1e21_V_per_m2": 4.27, "asymmetry": 0.07, "isotope": "139La", "quadrupole_coupling_size_MHz": 21.3, "highest_NQR_line_MHz": 4.56}, "Co": {"Vzz_1e21_V_per_m2": -1.24, "asymmetry": 0.1, "isotope": "59Co", "quadrupole_coupling_size_MHz": 12.6, "highest_NQR_line_MHz": 2.7}, "Rh": {"Vzz_1e21_V_per_m2": -0.88, "asymmetry": 0.25}, "Ga1": {"Vzz_1e21_V_per_m2": 2.67, "asymmetry": 0.06, "Vzz_axis": "along c (towards a neighbouring Rh)", "isotope": "69Ga", "quadrupole_coupling_size_MHz": 11.0, "highest_NQR_line_MHz": 5.53}, "Ga2": {"Vzz_1e21_V_per_m2": -1.24, "asymmetry": 0.19, "Vzz_axis": "along c (towards a neighbouring Co)", "isotope": "69Ga", "quadrupole_coupling_size_MHz": 5.13, "highest_NQR_line_MHz": 2.58}}}, "ground_state": {"method": "r²SCAN", "program": "dft", "energy_above_hull_meV_per_atom": 75, "magnetic_order": "antiferromagnetic"}, "notes_on_the_results": {"notes": ["By Löwdin's projections, Ga1's p orbital along the axis of Vzz holds 0.70 electrons, and the two across it 0.77 each on average; Ga2's p orbital along the axis of Vzz holds 0.80 electrons, and the two across it 0.73 each on average. These counts move charge from anions to cations, so they compare only between sites with like neighbours, and to about 0.03 electron. In our tests an imbalance of under 0.2 electron followed the gradient poorly.", "At La, Co and Rh, a coarser mesh of k-points may change the gradient by up to a quarter, or by 0.04 × 10²¹ V/m² where it is small.", "The remaining notes are on the crystal's structure and ground state.", "A non-collinear magnetic order, of which none was calculated, is likely to be lower."]}, "run_times": {"this_property": ["r²SCAN single point with electric field gradients, 4 runs (32 atoms, spin-polarised): from 1.9 min (100 k-points) to 6.2 min (192 k-points) on 16 vCPUs (AMD EPYC), summing to 17 min.", "r²SCAN single point (32 atoms, 200 k-points, spin-polarised): 5.2 min on 16 vCPUs (AMD EPYC).", "Together these used 6.0 vCPU-hours."]}}